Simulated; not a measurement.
{"formula": "GaN", "space_group": "P6_3mc", "property": "the optical frequencies, with the atoms that move in each", "method": {"name": "lattice dynamics at Γ, starting from the crystal as relaxed in PBEsol", "program": "our DFT code", "run_in": "PBEsol", "as_run": ["Our DFT code calculated the vibrations at Γ by perturbation theory in PBEsol, for the relaxed crystal."], "in_general": "The harmonic frequencies at the zone centre of the primitive cell are calculated in the ground state's own method and magnetic order, for a metal or an insulator. They leave out the longitudinal shift, anharmonicity and the rest of the zone, so they can't show that a crystal is stable. Against 15 or more crystals' measurements, r²SCAN's and HSE06's highest frequency was typically 2 or 3% off, more if soft. Our DFT code gives the force constants, or VASP the forces on displaced atoms, from which our own scripts take them. The scripts impose the crystal's symmetry and the acoustic sum rule, and find the modes."}, "notes": ["Our DFT code calculated the vibrations at Γ by perturbation theory in PBEsol, for the relaxed crystal."], "structure": {"cell": {"a": 3.183, "c": 5.185}, "sites": [["Ga", "2b", "1/3", "2/3", 0], ["N", "2b", "1/3", "2/3", 0.3767]], "relaxed_in": "PBEsol", "starting_structure": "a calculated one from the Materials Project"}, "values": {"lowest_optical_vibration_at_Γ_in_cm⁻¹": 136, "highest_vibration_at_Γ_without_the_longitudinal_shift_in_cm⁻¹": 678}, "notes_on_the_results": {"notes": ["Optical vibrations at Γ in cm⁻¹, each with the element that has the largest share of its kinetic energy: 136 (×2, 88% Ga), 327 (100% Ga), 522 (83% N), 545 (×2, 83% N), 554 (×2, 88% N), 678 (100% N). In a polar crystal these are the transverse frequencies.", "Each element's frequency in cm⁻¹, if one of its atoms moved in every primitive cell, all in step, with the other atoms held, as a root mean square over sites and directions: Ga 245 and N 536. That leaves out the forces between an atom and its own copies, the nearest 3.2 Å away, so an atom that moved alone could be far faster. The root mean square of all the frequencies at Γ, with the three acoustic ones as zero, is 417 cm⁻¹."]}, "run_times": {"this_calculation": ["Our DFT code, PBEsol DFPT Γ-point phonons with their ground state (4 atoms, 486 k-points): 26 s on 4 vCPUs (Intel Xeon)."]}}